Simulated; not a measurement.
{"material": "amorphous Al₂Si₂O₇ on monolayer MoSe₂", "family": "amorphous insulators on monolayer channels", "design": {"channel": "MoSe2", "host": "Si", "guest": "Al", "share": 0.5, "nitrogen": 0}, "what": "one periodic stack of amorphous Al₂Si₂O₇ and monolayer MoSe₂, with two interfaces", "formula": "Al26Mo12H8O95Se24Si26", "method": "A stack is periodic, with one perfect trigonal prismatic sheet of 12 formula units between the two faces of a film of the insulator. The film was melted and quenched alone by the learned potential PET-MAD, with every mass set to 25 u, and four hydrogens on each face, which extra anions balance (two H₂O in an oxide). Restraints kept it within 21 Å, the anions apart, and each hydrogen on an anion near its face. That potential, with D3's dispersion, laid the sheet on the film and set the stack's height. Then r²SCAN+rVV10 relaxed its atoms for up to about eight steps at Γ, and r²SCAN at one other k-point lined up the sheet and the film's middle by the potentials at their atoms. The insulator's edges are medians over 6 cells of the glass alone, which PET-MAD quenched and r²SCAN relaxed. They are from PBE0 with 1/ε∞ of exact exchange, in one snapshot of PET-MAD's zero-point and 300 K vibrations. The sheet is cut from the 2H crystal, as r²SCAN+rVV10 relaxes that. Its edges are the free sheet's in HSE06, each moved as spin–orbit coupling moves r²SCAN's. The code is our DFT code, but for the crystal, the spin–orbit shifts and the glass's ε∞, which are VASP's.", "check_against_measurements": {"summary": "This method failed its check, against 20 barriers for holes by photoemission on MoS₂ and WS₂ of one or more layers. A change of insulator was 1.31 eV off (root mean square), where 0.5 was allowed and predicting no change gives 1.28. The values were 1.0 eV off, and the worst, one each of TiO₂ and ZnO, 2.5 eV. Three changes of channel on silica were 0.95 eV off, against 0.57. Six conduction edges by internal photoemission were from 0.4 eV too low to 1.4 eV too high. These figures are from before hydrogen was tethered to the anions in the melt. The channel's gap, which the barrier for electrons subtracts, is unchecked, as are the density, the permittivity and the bonds.", "properties": {}}, "caveats": ["The barriers rest on the dipoles of the film's faces, which the potential and the assumed amount of hydrogen set, and the standard errors leave that out. The potential feels no long-range field, and nothing keeps a film unpolarised. So a stack's barriers are for the film's middle, between faces whose own can differ by 2 eV. An insulator that is grown on a sheet may meet it quite differently, and its screening of the sheet's gap isn't included.", "A stack has a gap if r²SCAN gives it over 0.3 eV at its one k-point. The others are averaged in, and the mean is unsound if they are the majority.", "By our own rule, a cell is partly crystallised if its cations' strongest Bragg peak is over half a perfect crystal's. Glassy ones have 0.15 to 0.4 of it, and some lie between.", "The hybrid's gaps of these glasses can miss those of real films by about 2 eV either way. Silica's is 9.9 eV against a measured 8.9 (Afanas'ev and Stesmans, 2000).", "The quick quench leaves defects in some films, such as molecules of water, or silicon with under four anions."], "this_stack": {"electron_barrier_ev": 2.395, "hole_barrier_ev": 4.362, "r2scan_gap_at_one_k_point_ev": 2.0}, "mean_of_all_stacks": {"electron_barrier_ev": 2.171, "hole_barrier_ev": 4.585, "percent_with_a_gap": 100.0}, "partly_crystallised": false, "strongest_bragg_peak_of_the_cations": 0.268, "closest_pair_across_without_hydrogen": {"atoms": "Se–O", "angstrom": 2.98}, "hydrogens_on_no_anion": 0, "oxygens_with_two_or_more_hydrogens": 1, "silicons_with_under_four_anions": 0, "quench_ps": 13.8, "structure_from_learned_potential": {"lattice_angstrom": [[11.46, 0.0, 0.0], [-5.73, 9.924, 0.0], [0.0, 0.0, 27.702]], "sites_fractional": [["Mo", 0.1779, 0.6787, 0.0667], ["Se", 0.8451, 0.3451, 0.0069], ["Se", 0.8445, 0.3453, 0.1264], ["Mo", 0.3453, 0.012, 0.0665], ["Se", 0.0117, 0.6785, 0.0064], ["Se", 0.0116, 0.6798, 0.1263], ["Mo", 0.1793, 0.1797, 0.066], ["Se", 0.8427, 0.8434, 0.0076], ["Se", 0.8449, 0.845, 0.1263], ["Mo", 0.3449, 0.5124, 0.0666], ["Se", 0.011, 0.1781, 0.0075], ["Se", 0.0121, 0.1783, 0.1263], ["Mo", 0.511, 0.8445, 0.0665], ["Se", 0.1777, 0.5127, 0.0072], ["Se", 0.1785, 0.5122, 0.1266], ["Mo", 0.5122, 0.3454, 0.0664], ["Se", 0.1799, 0.0123, 0.0067], ["Se", 0.1778, 0.0135, 0.1248], ["Mo", 0.6767, 0.6771, 0.0669], ["Se", 0.3461, 0.3465, 0.0064], ["Se", 0.3453, 0.3454, 0.1261], ["Mo", 0.8437, 0.0112, 0.0668], ["Se", 0.5114, 0.6783, 0.0068], ["Se", 0.5106, 0.6782, 0.1265], ["Mo", 0.678, 0.1782, 0.0666], ["Se", 0.3446, 0.8448, 0.0067], ["Se", 0.3448, 0.8453, 0.1262], ["Mo", 0.8453, 0.5122, 0.0666], ["Se", 0.5124, 0.1785, 0.0066], ["Se", 0.511, 0.1785, 0.1264], ["Mo", 0.0117, 0.845, 0.0661], ["Se", 0.6788, 0.5119, 0.0069], ["Se", 0.6778, 0.5111, 0.1263], ["Mo", 0.0119, 0.3458, 0.0669], ["Se", 0.6777, 0.0114, 0.0068], ["Se", 0.6771, 0.0112, 0.1263], ["O", 0.4076, 0.4542, 0.4308], ["Si", 0.9889, 0.5281, 0.4943], ["O", 0.544, 0.3572, 0.4554], ["Al", 0.2171, 0.9573, 0.6076], ["O", 0.2044, 0.944, 0.2172], ["Si", 0.08, 0.0018, 0.8616], ["Si", 0.7189, 0.0133, 0.7568], ["Al", 0.0091, 0.6388, 0.5995], ["O", 0.3536, 0.8705, 0.4654], ["O", 0.8292, 0.5362, 0.7206], ["Al", 0.4219, 0.8129, 0.4169], ["Si", 0.5434, 0.1262, 0.5852], ["O", 0.0924, 0.4337, 0.2948], ["O", 0.936, 0.2273, 0.3352], ["O", 0.104, 0.0231, 0.5857], ["O", 0.9397, 0.5914, 0.4517], ["O", 0.2092, 0.2034, 0.4705], ["Si", 0.376, 0.7659, 0.8357], ["Al", 0.3673, 0.2644, 0.4336], ["O", 0.3975, 0.9438, 0.2776], ["O", 0.6371, 0.8545, 0.6356], ["O", 0.6359, 0.0513, 0.5858], ["Al", 0.482, 0.2835, 0.6542], ["Al", 0.1852, 0.8301, 0.3606], ["Si", 0.9603, 0.5727, 0.7577], ["Al", 0.7551, 0.587, 0.6726], ["O", 0.6755, 0.6841, 0.8169], ["O", 0.7661, 0.7391, 0.6817], ["O", 0.2816, 0.3848, 0.3033], ["Si", 0.1876, 0.7472, 0.6871], ["O", 0.2426, 0.662, 0.8648], ["Al", 0.0308, 0.8898, 0.5376], ["O", 0.37, 0.7274, 0.779], ["O", 0.0925, 0.805, 0.581], ["Si", 0.8369, 0.2169, 0.4656], ["O", 0.3685, 0.6663, 0.4539], ["Al", 0.6651, 0.4074, 0.7413], ["O", 0.9111, 0.6074, 0.8062], ["O", 0.313, 0.2147, 0.3734], ["Si", 0.2382, 0.03, 0.7155], ["Si", 0.6752, 0.5759, 0.341], ["O", 0.0756, 0.1229, 0.3198], ["O", 0.8193, 0.6623, 0.8903], ["O", 0.9701, 0.436, 0.7572], ["O", 0.2144, 0.9975, 0.852], ["Si", 0.0473, 0.1322, 0.5965], ["O", 0.8019, 0.9411, 0.3508], ["O", 0.801, 0.172, 0.7654], ["O", 0.2015, 0.9007, 0.6734], ["O", 0.8374, 0.5881, 0.6197], ["O", 0.5859, 0.229, 0.6302], ["O", 0.7161, 0.9346, 0.8049], ["O", 0.5653, 0.9627, 0.7393], ["Al", 0.9344, 0.0899, 0.3671], ["Si", 0.4552, 0.8021, 0.7315], ["O", 0.9917, 0.3065, 0.8294], ["Si", 0.4901, 0.4671, 0.573], ["O", 0.7762, 0.5877, 0.3848], ["O", 0.8085, 0.1283, 0.5138], ["O", 0.8998, 0.1495, 0.9048], ["Si", 0.2772, 0.9635, 0.4603], ["O", 0.5758, 0.2034, 0.5344], ["O", 0.8587, 0.7485, 0.5414], ["O", 0.4042, 0.7477, 0.5574], ["Si", 0.9568, 0.2927, 0.7722], ["O", 0.5671, 0.8681, 0.3123], ["O", 0.3413, 0.8221, 0.362], ["O", 0.3625, 0.1887, 0.2768], ["O", 0.1862, 0.4221, 0.4689], ["O", 0.1085, 0.6394, 0.6457], ["O", 0.0984, 0.0227, 0.7273], ["Al", 0.1619, 0.061, 0.3581], ["O", 0.1729, 0.9341, 0.5019], ["O", 0.9162, 0.5381, 0.5457], ["O", 0.3455, 0.1598, 0.6867], ["O", 0.1175, 0.2531, 0.5582], ["O", 0.6445, 0.4331, 0.8064], ["Si", 0.6895, 0.8226, 0.6839], ["O", 0.6222, 0.4823, 0.5417], ["O", 0.0352, 0.0342, 0.4006], ["O", 0.5086, 0.7672, 0.8573], ["O", 0.1018, 0.1516, 0.8547], ["O", 0.0104, 0.9349, 0.9152], ["O", 0.941, 0.9565, 0.4973], ["Al", 0.1002, 0.279, 0.3054], ["O", 0.3414, 0.7799, 0.6919], ["Si", 0.4141, 0.8326, 0.3048], ["O", 0.0981, 0.6969, 0.736], ["O", 0.5829, 0.8544, 0.4041], ["O", 0.2604, 0.5311, 0.3774], ["O", 0.4225, 0.345, 0.6091], ["O", 0.7509, 0.8552, 0.89], ["Al", 0.0317, 0.0918, 0.4576], ["Si", 0.0333, 0.2394, 0.8726], ["Al", 0.3868, 0.3095, 0.3177], ["O", 0.555, 0.7437, 0.7184], ["Si", 0.3011, 0.5115, 0.4308], ["Si", 0.7531, 0.034, 0.5603], ["O", 0.9486, 0.8838, 0.8334], ["O", 0.0377, 0.6811, 0.3628], ["O", 0.8394, 0.4102, 0.279], ["Al", 0.5728, 0.2235, 0.4737], ["Al", 0.2968, 0.0188, 0.2691], ["Si", 0.608, 0.27, 0.815], ["O", 0.6834, 0.8738, 0.5412], ["Al", 0.2235, 0.3329, 0.5109], ["O", 0.0426, 0.242, 0.7435], ["O", 0.655, 0.6748, 0.4737], ["O", 0.1821, 0.9461, 0.3201], ["O", 0.7699, 0.5984, 0.2913], ["O", 0.6221, 0.2473, 0.7581], ["O", 0.6266, 0.6859, 0.3468], ["O", 0.7052, 0.2659, 0.8559], ["Si", 0.6585, 0.8032, 0.8401], ["O", 0.2021, 0.9328, 0.409], ["Si", 0.6475, 0.8372, 0.3546], ["Al", 0.7874, 0.5805, 0.5581], ["O", 0.9349, 0.3727, 0.4822], ["O", 0.3808, 0.0215, 0.5904], ["O", 0.8009, 0.9748, 0.7133], ["Al", 0.5459, 0.5049, 0.4768], ["O", 0.1464, 0.3719, 0.9017], ["Al", 0.7659, 0.5999, 0.831], ["O", 0.1421, 0.6226, 0.5093], ["Al", 0.3136, 0.7219, 0.5069], ["O", 0.5411, 0.6126, 0.5951], ["Al", 0.2645, 0.5308, 0.3147], ["O", 0.8852, 0.4288, 0.3757], ["Si", 0.8732, 0.8201, 0.8871], ["Al", 0.7716, 0.8109, 0.5054], ["Al", 0.9373, 0.3793, 0.3265], ["O", 0.3871, 0.9131, 0.8378], ["O", 0.5975, 0.435, 0.6886], ["O", 0.2995, 0.9952, 0.7627], ["O", 0.3309, 0.6808, 0.2851], ["O", 0.0711, 0.1676, 0.652], ["O", 0.5479, 0.4311, 0.3336], ["O", 0.3985, 0.1188, 0.4541], ["Si", 0.9091, 0.5729, 0.3936], ["Al", 0.5463, 0.7654, 0.5844], ["O", 0.8836, 0.0572, 0.5905], ["Si", 0.3395, 0.0168, 0.8198], ["O", 0.3979, 0.4397, 0.524], ["O", 0.698, 0.2014, 0.4453], ["O", 0.9228, 0.1588, 0.4333], ["O", 0.4557, 0.1701, 0.8318], ["Al", 0.0154, 0.1067, 0.7085], ["H", 0.8651, 0.4171, 0.2454], ["H", 0.8081, 0.4782, 0.2848], ["H", 0.2095, 0.8671, 0.2067], ["H", 0.8509, 0.6852, 0.2897], ["H", 0.843, 0.0536, 0.8993], ["H", 0.2242, 0.5727, 0.8734], ["H", 0.2001, 0.3581, 0.9253], ["H", 0.7954, 0.2833, 0.8499]]}, "structure_after_r2scan": {"lattice_angstrom": [[11.46, 0.0, 0.0], [-5.73, 9.924, 0.0], [0.0, 0.0, 27.702]], "sites_fractional": [["Mo", 0.1899, 0.7431, 0.0776], ["Se", 0.8569, 0.4092, 0.0181], ["Se", 0.8563, 0.4102, 0.1382], ["Mo", 0.3563, 0.0766, 0.0779], ["Se", 0.0229, 0.7432, 0.0176], ["Se", 0.0218, 0.7423, 0.137], ["Mo", 0.1905, 0.2433, 0.0781], ["Se", 0.8562, 0.91, 0.0181], ["Se", 0.8568, 0.9095, 0.138], ["Mo", 0.3567, 0.5768, 0.0779], ["Se", 0.0237, 0.2438, 0.0187], ["Se", 0.0238, 0.2432, 0.1385], ["Mo", 0.5237, 0.9097, 0.0775], ["Se", 0.1896, 0.5759, 0.0179], ["Se", 0.1908, 0.5776, 0.1381], ["Mo", 0.5237, 0.4099, 0.0778], ["Se", 0.1903, 0.0772, 0.0178], ["Se", 0.1901, 0.077, 0.138], ["Mo", 0.6897, 0.7429, 0.0779], ["Se", 0.3565, 0.4099, 0.0179], ["Se", 0.3574, 0.4103, 0.138], ["Mo", 0.8564, 0.0764, 0.0782], ["Se", 0.5234, 0.7428, 0.0176], ["Se", 0.5233, 0.7434, 0.1379], ["Mo", 0.6898, 0.2425, 0.0781], ["Se", 0.3566, 0.9101, 0.0176], ["Se", 0.3577, 0.9099, 0.1373], ["Mo", 0.8559, 0.5761, 0.0776], ["Se", 0.5236, 0.2429, 0.018], ["Se", 0.5229, 0.243, 0.1379], ["Mo", 0.0237, 0.9106, 0.0778], ["Se", 0.6898, 0.5766, 0.0176], ["Se", 0.6897, 0.5763, 0.1378], ["Mo", 0.0238, 0.4104, 0.0785], ["Se", 0.6906, 0.0768, 0.0178], ["Se", 0.6893, 0.0756, 0.138], ["O", 0.4067, 0.4438, 0.4273], ["Si", 0.9849, 0.5129, 0.4895], ["O", 0.537, 0.337, 0.4508], ["Al", 0.2146, 0.9387, 0.6036], ["O", 0.1802, 0.9116, 0.2227], ["Si", 0.0823, 0.9892, 0.8626], ["Si", 0.7178, 0.995, 0.7549], ["Al", 0.007, 0.6209, 0.5967], ["O", 0.3669, 0.8648, 0.4699], ["O", 0.8305, 0.5176, 0.717], ["Al", 0.426, 0.8087, 0.4182], ["Si", 0.5389, 0.1041, 0.5806], ["O", 0.0825, 0.4295, 0.2907], ["O", 0.9264, 0.2175, 0.3284], ["O", 0.0975, 0.004, 0.5857], ["O", 0.9247, 0.5684, 0.4478], ["O", 0.2075, 0.1889, 0.4662], ["Si", 0.3753, 0.7488, 0.8332], ["Al", 0.3616, 0.248, 0.4293], ["O", 0.3988, 0.9426, 0.2796], ["O", 0.6417, 0.8366, 0.6315], ["O", 0.6356, 0.0338, 0.5806], ["Al", 0.4832, 0.2646, 0.6503], ["Al", 0.1727, 0.8117, 0.366], ["Si", 0.9596, 0.5545, 0.7554], ["Al", 0.7552, 0.5693, 0.6693], ["O", 0.6741, 0.6671, 0.8152], ["O", 0.7657, 0.7207, 0.6802], ["O", 0.271, 0.3795, 0.2977], ["Si", 0.1867, 0.7299, 0.6842], ["O", 0.2415, 0.645, 0.8618], ["Al", 0.0334, 0.8783, 0.5347], ["O", 0.3705, 0.7086, 0.7766], ["O", 0.0887, 0.7864, 0.5779], ["Si", 0.8361, 0.2015, 0.4604], ["O", 0.3668, 0.6544, 0.4507], ["Al", 0.6661, 0.3902, 0.7381], ["O", 0.91, 0.5936, 0.8028], ["O", 0.3094, 0.2188, 0.3692], ["Si", 0.2367, 0.0123, 0.712], ["Si", 0.6711, 0.5695, 0.3356], ["O", 0.0604, 0.1151, 0.3072], ["O", 0.8211, 0.6468, 0.8873], ["O", 0.967, 0.4165, 0.7579], ["O", 0.2153, 0.9839, 0.8505], ["Si", 0.0457, 0.1169, 0.5945], ["O", 0.8002, 0.9282, 0.3483], ["O", 0.7994, 0.1535, 0.7639], ["O", 0.1984, 0.882, 0.6705], ["O", 0.8361, 0.5731, 0.6158], ["O", 0.5874, 0.2138, 0.6236], ["O", 0.7168, 0.9165, 0.8029], ["O", 0.5642, 0.9446, 0.7375], ["Al", 0.9337, 0.0825, 0.3592], ["Si", 0.4541, 0.7845, 0.729], ["O", 0.9873, 0.2822, 0.8297], ["Si", 0.4945, 0.4479, 0.5684], ["O", 0.7667, 0.5731, 0.3801], ["O", 0.8083, 0.1105, 0.5081], ["O", 0.9065, 0.1372, 0.91], ["Si", 0.2777, 0.9457, 0.4635], ["O", 0.5561, 0.1697, 0.5279], ["O", 0.8608, 0.7365, 0.5372], ["O", 0.4028, 0.719, 0.5553], ["Si", 0.9549, 0.2728, 0.7724], ["O", 0.5626, 0.861, 0.313], ["O", 0.3398, 0.8172, 0.3645], ["O", 0.3121, 0.1579, 0.2828], ["O", 0.1883, 0.4105, 0.4683], ["O", 0.1081, 0.6225, 0.6423], ["O", 0.0972, 0.0067, 0.7227], ["Al", 0.1694, 0.0757, 0.3405], ["O", 0.1965, 0.9466, 0.5096], ["O", 0.9163, 0.5231, 0.5419], ["O", 0.3464, 0.1412, 0.6829], ["O", 0.1224, 0.238, 0.5567], ["O", 0.646, 0.416, 0.8034], ["Si", 0.6897, 0.8054, 0.6811], ["O", 0.6249, 0.4615, 0.5367], ["O", 0.0492, 0.039, 0.3895], ["O", 0.5088, 0.7532, 0.8552], ["O", 0.1055, 0.1401, 0.858], ["O", 0.0109, 0.9161, 0.9153], ["O", 0.9462, 0.9399, 0.4891], ["Al", 0.0882, 0.2742, 0.2958], ["O", 0.3407, 0.7638, 0.6895], ["Si", 0.4097, 0.828, 0.3073], ["O", 0.098, 0.6767, 0.7332], ["O", 0.5859, 0.8478, 0.4044], ["O", 0.2481, 0.5114, 0.3758], ["O", 0.4246, 0.3273, 0.6052], ["O", 0.7512, 0.8375, 0.8887], ["Al", 0.0341, 0.0766, 0.4487], ["Si", 0.034, 0.226, 0.8752], ["Al", 0.3791, 0.3112, 0.3138], ["O", 0.553, 0.7264, 0.7143], ["Si", 0.2984, 0.4987, 0.4284], ["Si", 0.7528, 0.0174, 0.5549], ["O", 0.9518, 0.8751, 0.8326], ["O", 0.0288, 0.659, 0.3587], ["O", 0.8284, 0.3996, 0.2723], ["Al", 0.5649, 0.2013, 0.4675], ["Al", 0.2819, 0.9951, 0.2711], ["Si", 0.6074, 0.2522, 0.8116], ["O", 0.685, 0.857, 0.5364], ["Al", 0.2239, 0.3159, 0.5083], ["O", 0.0418, 0.2244, 0.7429], ["O", 0.6572, 0.6572, 0.4698], ["O", 0.1794, 0.931, 0.3256], ["O", 0.7669, 0.5997, 0.2865], ["O", 0.6214, 0.2298, 0.7545], ["O", 0.6186, 0.6752, 0.3453], ["O", 0.7022, 0.2433, 0.8522], ["Si", 0.6585, 0.7868, 0.839], ["O", 0.1704, 0.8691, 0.4222], ["Si", 0.645, 0.8282, 0.3538], ["Al", 0.7883, 0.5678, 0.5539], ["O", 0.9339, 0.3571, 0.4779], ["O", 0.38, 0.9964, 0.5908], ["O", 0.7989, 0.9571, 0.7108], ["Al", 0.5446, 0.4883, 0.4718], ["O", 0.1433, 0.365, 0.902], ["Al", 0.765, 0.5836, 0.8287], ["O", 0.1397, 0.6131, 0.5019], ["Al", 0.3127, 0.7044, 0.5054], ["O", 0.5516, 0.5953, 0.5904], ["Al", 0.252, 0.5227, 0.3132], ["O", 0.8675, 0.4085, 0.3707], ["Si", 0.8751, 0.8048, 0.8855], ["Al", 0.7749, 0.7966, 0.4996], ["Al", 0.9234, 0.3679, 0.3204], ["O", 0.3844, 0.8953, 0.8338], ["O", 0.5988, 0.416, 0.6849], ["O", 0.2953, 0.978, 0.76], ["O", 0.3222, 0.6774, 0.2871], ["O", 0.0633, 0.1547, 0.6499], ["O", 0.5449, 0.4252, 0.3238], ["O", 0.3914, 0.0967, 0.4445], ["Si", 0.8975, 0.5542, 0.3892], ["Al", 0.5508, 0.7457, 0.5805], ["O", 0.8834, 0.0424, 0.5852], ["Si", 0.3369, 0.9998, 0.8171], ["O", 0.4002, 0.4216, 0.5202], ["O", 0.6956, 0.1847, 0.441], ["O", 0.9228, 0.1456, 0.4271], ["O", 0.4548, 0.1532, 0.828], ["Al", 0.0131, 0.091, 0.7065], ["H", 0.845, 0.3967, 0.238], ["H", 0.8001, 0.4687, 0.2774], ["H", 0.1813, 0.8306, 0.2149], ["H", 0.848, 0.6864, 0.2845], ["H", 0.8473, 0.0416, 0.9048], ["H", 0.2241, 0.5583, 0.8735], ["H", 0.1802, 0.3584, 0.9324], ["H", 0.7973, 0.276, 0.8491]]}, "definitions": "The barrier for holes is the channel's valence edge less the insulator's, and that for electrons is the insulator's conduction edge less the channel's. By our own rule, the glass's valence edge passes over one filled level for every 20 anions, which in oxides usually puts it 0.2 to 0.7 eV under the highest, and with nitrogen can put it further. Its conduction edge passes over up to as many empty levels that are spread over fewer than ten atoms.", "run_times": ["r²SCAN and HSE06 on the channel in our DFT code, 2 runs (3 to 12 atoms): 10 to 58 s each on 16 vCPUs (AMD EPYC).", "melt, quench and vibrations of the glass with PET-MAD, 6 runs (121 atoms): 1,973 to 2,787 s each on 4 vCPUs (AMD EPYC).", "r²SCAN relaxation of the glass in our DFT code, 6 runs (121 atoms): 88 to 274 s each on 16 vCPUs (AMD EPYC).", "levels of the glass in our DFT code, once with HSE06 and twice with dielectric-dependent PBE0, 6 runs (121 atoms): 221 to 248 s each on 16 vCPUs (AMD EPYC).", "melt and quench of the film with PET-MAD, 16 runs (155 atoms): 986 to 2,612 s each on 4 vCPUs (AMD EPYC, Intel Xeon).", "relaxation of the sheet on the film with PET-MAD and D3, 16 runs (191 atoms): 326 to 920 s each on 4 vCPUs (AMD EPYC, Intel Xeon).", "r²SCAN+rVV10 relaxation of the stack in our DFT code, 16 runs (191 atoms): 73 to 183 s each on 16 vCPUs (AMD EPYC, Intel Xeon)."]}